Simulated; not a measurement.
{"formula": "MoO(PO4)", "space_group": "Pnma", "property": "Bader charges", "method": {"name": "r²SCAN+U (U = 2.7 eV on Mo), with Bader's analysis of the density", "program": "our DFT code", "known_error": "In our tests on over 100 crystals, our DFT code's and VASP's mean charges of an element differed by 0.01 e in the median, and by about 0.3 e at most, in perchlorates, where our DFT code's match a calculation with all the electrons."}, "notes": ["Sites are numbered by element in the order of the structure's list, and are given only where an element's atoms differ by 0.05 e or more.", "A Bader charge is not an oxidation state: in a salt it's usually smaller, and in an alloy it also counts how the atoms share the space.", "Our own script averages the atoms' charges, and gives any maximum of the density on a bond between two like atoms of a non-metal or metalloid to those atoms.", "The remaining notes are on the crystal's structure and ground state.", "The gap in r²SCAN+U may be too narrow, but a U on Mo or W can also open a gap in a crystal that is really a metal.", "r²SCAN+U can choose the wrong magnetic order, or give one to a crystal that really has none.", "A U can give moments to a compound with one d electron that really has none, as it does the metal SrVO₃, and VO₂, whose ions really pair."], "caution": "The crystal's structure or ground state is in some doubt; see the notes after the results.", "values": {"mean_charges_e": {"Mo": 2.73, "P": 3.91, "O": -1.33}, "charges_of_unlike_sites_e": {"O1": -1.45, "O2": -1.44, "O3": -0.88, "O4": -1.43}, "mean_basin_volumes_Å3": {"Mo": 9.8, "P": 2.7, "O": 15.4}}, "structure": {"cell": {"a": 7.632, "b": 6.366, "c": 7.38}, "sites": [["Mo", "4c", 0.1717, 0.25, 0.227], ["P", "4c", 0.3765, 0.25, 0.6204], ["O", "4c", 0.0474, 0.25, 0.9901], ["O", "4c", 0.2182, 0.25, 0.4933], ["O", "4c", 0.3871, 0.25, 0.1719], ["O", "8d", 0.1289, 0.5581, 0.2456]], "relaxed_in": "r²SCAN+U (U = 2.7 eV on Mo)", "starting_structure": "a calculated one from the Alexandria database"}, "ground_state": {"method": "r²SCAN+U", "program": "our DFT code", "energy_above_hull_meV_per_atom": 8, "magnetic_order": "antiferromagnetic"}, "notes_on_the_results": {"notes": ["The remaining notes are on the crystal's structure and ground state.", "The crystal lies 8 meV per atom above another structure of this formula, one from the Materials Project in space group P4/n."]}, "run_times": {"this_property": ["Our DFT code, r²SCAN+U single point with Bader charges (28 atoms, 120 k-points, spin-polarised): 81 s on 16 vCPUs (AMD EPYC)."]}}